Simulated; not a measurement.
{"formula": "SrInF5", "space_group": "C2/c", "property": "phonon spectrum", "method": {"name": "harmonic phonons by finite displacements in r²SCAN", "program": "The DFT code for the forces and phonopy 4.13 for the interpolation, with our own scripts for the force constants and sums", "known_error": "In our tests of r²SCAN on insulators without moments, the highest optical frequency at Γ, without any longitudinal shift, was typically 1.3% from the measured one (91 crystals) and the entropy at 298 K 1.2% (62), with nine in ten within about 6 and 4%, but one soft polar mode was 30% too low."}, "notes": ["The force constants are from frozen waves at 6 distinct wavevectors, on a superlattice that is at least 8 Å across.", "The LO–TO splitting is from Born charges and ε∞ found by perturbation theory with r²SCAN.", "The optical frequencies at Γ are without the shift of the longitudinal modes.", "On a superlattice under 10 Å across the displacements may be off by 5% or more, since it has few of the long waves on which they rest.", "The sums over the modes are given whether or not the crystal survives to each temperature, and leave out anharmonicity and thermal expansion.", "An instability between the calculated wavevectors could be missed, as could a weak one to a uniform strain.", "The Debye temperature is that of a Debye spectrum with the same mean frequency, and can lie far from the usual one, which rests on the sound waves.", "The dispersion's lines are in the reciprocal axes of the conventional cell, and run from Γ up to the wave that doubles the primitive cell. A point with * is interpolated, which is least sure for the lowest branches, and can make a real mode imaginary. At ζ = 0 the longitudinal modes have their shift for that direction. On a superlattice under 10 Å across, a low mode with * can be off by half or more, as one was in our test of HfVGe.", "Wavevectors q are in the reciprocal axes of the conventional cell. After ≡ comes the shortest equivalent one.", "The remaining notes are on the crystal's structure and ground state.", "The gap of a halide in r²SCAN is typically 25 to 35% too narrow, by our tests."], "values": {"has_imaginary_modes": false, "highest_frequency_cm-1": 518, "optical_frequencies_at_gamma_cm-1": [64, 80, 113, 126, 131, 132, 140, 148, 160, 165, 184, 189, 198, 202, 213, 236, 240, 240, 244, 246, 254, 255, 275, 285, 292, 312, 318, 328, 334, 351, 352, 366, 400, 400, 402, 425, 432, 462, 485], "highest_longitudinal_frequency_at_gamma_cm-1": 518, "frequencies_at_zone_boundary_cm-1": {"q = (1, 0, 0) ≡ (0, 1, 0)": [33, 42, 52, 71, 100, 107, 112, 122, 135, 140, 152, 154, 170, 177, 187, 194, 215, 222, 229, 239, 245, 246, 252, 259, 269, 278, 289, 291, 316, 321, 338, 341, 342, 371, 373, 395, 407, 429, 432, 438, 464, 517], "q = (1/2, 1/2, 1/2)": [76, 77, 94, 111, 114, 116, 128, 134, 134, 149, 165, 165, 182, 185, 189, 196, 196, 205, 230, 234, 247, 248, 264, 272, 276, 283, 287, 306, 306, 315, 328, 333, 356, 360, 368, 371, 404, 406, 440, 444, 476, 477], "q = (1/2, 1/2, 0)": [77, 81, 96, 100, 108, 113, 133, 144, 147, 157, 162, 165, 176, 177, 183, 190, 195, 215, 229, 231, 232, 242, 250, 258, 264, 277, 287, 298, 310, 316, 327, 339, 342, 359, 376, 394, 403, 417, 444, 449, 464, 486], "q = (0, 0, 1/2)": [79, 79, 91, 91, 96, 96, 114, 114, 129, 129, 161, 161, 181, 181, 194, 194, 215, 215, 226, 226, 253, 253, 258, 258, 297, 297, 304, 304, 317, 317, 326, 326, 372, 372, 381, 381, 400, 400, 442, 442, 472, 472], "q = (1, 0, 1/2) ≡ (0, 1, 1/2)": [81, 81, 86, 86, 97, 97, 114, 114, 149, 149, 160, 160, 176, 176, 192, 192, 219, 219, 231, 231, 252, 252, 255, 255, 279, 279, 302, 302, 326, 326, 332, 332, 371, 371, 379, 379, 395, 395, 443, 443, 477, 477]}, "dispersion_cm-1": {"(ζ, 0, 0)": {"ζ = 0": [0, 0, 0, 64, 80, 113, 126, 132, 134, 148, 153, 160, 165, 189, 193, 198, 202, 218, 235, 240, 244, 246, 252, 254, 275, 281, 285, 312, 318, 328, 334, 351, 352, 357, 390, 399, 401, 425, 432, 444, 462, 485], "ζ = 1/2*": [78, 81, 96, 98, 110, 112, 132, 139, 153, 161, 162, 164, 171, 178, 186, 188, 195, 216, 228, 229, 235, 241, 251, 256, 264, 285, 290, 294, 303, 316, 328, 335, 347, 357, 376, 393, 409, 411, 446, 448, 464, 486], "ζ = 1": [33, 42, 52, 71, 100, 107, 112, 122, 135, 140, 152, 154, 170, 177, 187, 194, 215, 222, 229, 239, 245, 246, 252, 259, 269, 278, 289, 291, 316, 321, 338, 341, 342, 371, 373, 395, 407, 429, 432, 438, 464, 517]}, "(0, ζ, 0)": {"ζ = 0": [0, 0, 0, 64, 80, 113, 126, 131, 132, 140, 148, 165, 176, 184, 189, 198, 202, 213, 239, 240, 244, 246, 252, 255, 273, 275, 285, 292, 318, 327, 328, 351, 352, 366, 371, 399, 402, 425, 432, 439, 462, 518], "ζ = 1/2*": [21, 31, 53, 58, 81, 108, 116, 136, 139, 145, 146, 158, 167, 184, 186, 195, 210, 218, 237, 240, 244, 249, 249, 257, 270, 277, 287, 292, 316, 323, 333, 345, 349, 370, 371, 397, 405, 427, 432, 438, 463, 517], "ζ = 1": [33, 42, 52, 71, 100, 107, 112, 122, 135, 140, 152, 154, 170, 177, 187, 194, 215, 222, 229, 239, 245, 246, 252, 259, 269, 278, 289, 291, 316, 321, 338, 341, 342, 371, 373, 395, 407, 429, 432, 438, 464, 517]}, "(0, 0, ζ)": {"ζ = 0": [0, 0, 0, 80, 82, 113, 126, 132, 133, 146, 148, 160, 165, 184, 189, 198, 202, 235, 236, 240, 244, 246, 249, 254, 275, 278, 285, 312, 318, 328, 334, 351, 352, 356, 371, 399, 401, 425, 432, 453, 462, 485], "ζ = 1/4*": [41, 50, 69, 90, 90, 106, 117, 119, 131, 148, 149, 166, 174, 180, 188, 195, 211, 228, 231, 232, 244, 250, 252, 270, 270, 287, 294, 310, 316, 324, 332, 338, 359, 362, 379, 393, 400, 414, 435, 450, 465, 481], "ζ = 1/2": [79, 79, 91, 91, 96, 96, 114, 114, 129, 129, 161, 161, 181, 181, 194, 194, 215, 215, 226, 226, 253, 253, 258, 258, 297, 297, 304, 304, 317, 317, 326, 326, 372, 372, 381, 381, 400, 400, 442, 442, 472, 472]}}, "density_of_states": {"bin_width_cm-1": 40, "percent_of_modes": [0, 4, 10, 12, 13, 9, 12, 9, 10, 6, 6, 6, 2]}, "mean_frequency_cm-1": 252, "mean_frequency_by_element_cm-1": {"Sr": 138, "In": 179, "F": 290}, "debye_temperature_of_the_mean_frequency_K": 484, "widest_gap_cm-1": 0, "zero_point_energy_meV_per_atom": 46.9, "vibrational_free_energy_meV_per_atom": {"50 K": 47, "100 K": 45, "200 K": 32, "298 K": 11, "600 K": -95, "1000 K": -294}, "vibrational_entropy_J_per_K_mol_atoms": {"50 K": 1.7, "100 K": 6.5, "200 K": 16.9, "298 K": 25.0, "600 K": 41.2, "1000 K": 53.6}, "isochoric_heat_capacity_J_per_K_mol_atoms": {"50 K": 3.9, "100 K": 10.7, "200 K": 18.7, "298 K": 21.7, "600 K": 24.1, "1000 K": 24.6}, "isochoric_specific_heat_at_298_K_J_per_g_K": 0.511, "mean_on_site_force_constant_N_per_m": {"Sr": 116, "In": 282, "F": 106}, "rms_displacement_along_one_axis_at_298_K_Å": {"Sr": 0.089, "In": 0.074, "F": 0.102}, "rms_displacement_along_one_axis_at_0_K_Å": {"Sr": 0.041, "In": 0.033, "F": 0.061}, "rms_displacement_by_axis_at_298_K_Å": {"Sr": {"a": 0.082, "b": 0.086, "c": 0.099}, "In": {"a": 0.077, "b": 0.072, "c": 0.072}, "F": {"a": 0.098, "b": 0.101, "c": 0.107}}}, "structure": {"cell": {"a": 4.264, "b": 15.231, "c": 5.497, "beta": 92.7}, "sites": [["Sr", "4e", 0, 0.1726, 0.25], ["In", "4e", 0, 0.4244, 0.25], ["F", "4e", 0, 0.8763, 0.25], ["F", "8f", 0.0095, 0.3139, 0.0044], ["F", "8f", 0.2346, 0.4658, 0.5988]], "relaxed_in": "r²SCAN", "starting_structure": "a calculated one, made by putting other elements into a structure from the Materials Project or the Crystallography Open Database and relaxing it with the learned potential PET-OMat"}, "ground_state": {"method": "r²SCAN", "program": "dft", "energy_above_hull_meV_per_atom": 0, "magnetic_order": "none"}, "notes_on_the_results": {"notes": ["The zone's boundary is listed only where a wave doubles the cell. The softest mode there has 57% of its kinetic energy on Sr, 32% on F and 11% on In.", "The spectrum has no gap wider than 6 cm⁻¹."]}, "run_times": {"this_property": ["r²SCAN single point, 25 runs (14 atoms, 80 k-points): 20 to 23 s each on 4 vCPUs (Intel Xeon), summing to 9.2 min.", "r²SCAN single point, 76 runs (28 atoms, 40 k-points): 7 to 45 s each on 16 vCPUs, summing to 15 min.", "r²SCAN DFPT permittivity and Born charges with their ground state (14 atoms, 60 k-points, further k-points of its own for the field's response): 47 s on 4 vCPUs (Intel Xeon Platinum 8124M).", "phonopy, phonon spectrum and thermal properties from given force constants (14 atoms): 5 s on 4 vCPUs (AMD EPYC).", "phonopy, phonon density of states from given force constants (14 atoms): 10 s on 4 vCPUs (Intel Xeon).", "phonopy, phonon dispersion from given force constants (14 atoms): 1 s on 4 vCPUs (AMD EPYC).", "Together these used 4.6 vCPU-hours."]}}